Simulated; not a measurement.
{"formula": "NiSbBO5", "space_group": "C2/c", "property": "orbital make-up of the electronic states", "method": {"name": "r²SCAN+U (U = 2.4 eV on Ni), with Löwdin's projections of the states", "program": "our DFT code", "known_error": "In our tests on eleven compounds of Cr to Ni, VASP's U, which acts on other orbitals than our DFT code's, gave the d states 1 to 9 points more of the valence edge, in one made the lowest empty state another band's, and moved the d states' centre up by up to 0.4 eV and the anion's p down by up to 0.6 in the five where those were compared, while another choice of orbitals often changes a share by 10 to 60% of itself."}, "notes": ["Our DFT code projects the states on free atoms' orbitals, made orthogonal by Löwdin's method, and our own script averages over energy, so counts and shares are approximate.", "A shell's centre is the mean energy of the middle 80% of its filled states, over all its element's atoms, and its marks are the means around their 10% and 90% points. Its count includes its share of the bonds, so a formally empty shell has one too.", "What a shell has below the lowest energy that is counted, as in the 2s bands of N, O and F, is left out, so its count can be short.", "Energies are from the valence-band top, and states are counted down to −12 eV, or −17 for Sb 5s. A shell may have gaps between its marks, so its centre is a mean and needn't be a level. Weight in a distant band can pull a mark far out, and the centre too.", "The U lowers the filled states of the shell that it acts on and raises the empty ones, so these figures depend on its size.", "The shares of the highest filled and the lowest empty state are means over any states that are degenerate with them. Those within 0.3 eV can differ, since a flatter band nearby can outweigh that state.", "The rest of the states lies in shells that aren't named, such as most elements' outer s, or in no orbital, as between the atoms. Most metals' empty p shells aren't projected on, so their neighbours' counts and shares take in part of that weight.", "These states are calculated without spin–orbit coupling, which would split Sb 5p.", "The remaining notes are on the crystal's structure and ground state.", "In our tests on oxides of divalent Mn or Ni, the gap in r²SCAN with a U was mostly too narrow, by up to 1.8 eV.", "r²SCAN+U can choose the wrong magnetic order, or give one to a crystal that really has none."], "caution": "The crystal's structure or ground state is in some doubt; see the notes after the results.", "structure": {"cell": {"a": 6.263, "b": 7.943, "c": 7.098, "beta": 115.38}, "sites": [["Ni", "4e", 0, 0.3529, 0.25], ["Sb", "4a", 0, 0, 0], ["B", "4e", 0, 0.6845, 0.25], ["O", "4e", 0, 0.1056, 0.25], ["O", "8f", 0.1238, 0.2095, 0.6563], ["O", "8f", 0.1633, 0.4361, 0.9086]], "relaxed_in": "r²SCAN+U (U = 2.4 eV on Ni)", "starting_structure": "a calculated one from the Alexandria database"}, "values": {"filled_shells": {"Ni 3d": {"electrons_per_atom": 8.2, "centre_eV": -2.79, "lower_mark_eV": -5.2, "upper_mark_eV": -0.8}, "Sb 5s": {"electrons_per_atom": 0.7, "centre_eV": -8.92, "lower_mark_eV": -10.0, "upper_mark_eV": -4.7}, "Sb 5p": {"electrons_per_atom": 1.1, "centre_eV": -5.62, "lower_mark_eV": -7.7, "upper_mark_eV": -2.4}, "B 2p": {"electrons_per_atom": 1.0, "centre_eV": -5.4, "lower_mark_eV": -7.7, "upper_mark_eV": -2.9}, "O 2p": {"electrons_per_atom": 5.0, "centre_eV": -3.09, "lower_mark_eV": -6.9, "upper_mark_eV": -0.6}}, "shares_within_0.3_eV_of_the_valence_band_top_percent": {"O 2p": 83, "Ni 3d": 15, "the rest": 2}, "shares_within_0.3_eV_of_the_conduction_band_bottom_percent": {"Ni 3d": 85, "O 2p": 10, "Sb 5s": 1, "Sb 5p": 1, "B 2p": 1, "the rest": 3}, "shares_of_the_highest_filled_state_percent": {"O 2p": 87, "Ni 3d": 12, "the rest": 1}, "shares_of_the_lowest_empty_state_percent": {"Ni 3d": 86, "O 2p": 7, "Sb 5s": 1, "B 2p": 1, "Sb 5p": 1, "the rest": 4}}, "ground_state": {"method": "r²SCAN+U", "program": "our DFT code", "energy_above_hull_meV_per_atom": 137, "magnetic_order": "antiferromagnetic"}, "notes_on_the_results": {"notes": ["The remaining notes are on the crystal's structure and ground state.", "The electrons with a U may settle in several states, and this is the lowest that a search found in this cell."]}, "run_times": {"this_property": ["Our DFT code, r²SCAN+U single point with density of states (16 atoms, 144 k-points, 1,296-point k-mesh for the density of states, spin-polarised): 2.0 min on 16 vCPUs (AMD EPYC)."]}}